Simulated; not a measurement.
{"formula": "Zr3Ga7", "space_group": "C2/m", "property": "optical response and colour of a metal", "method": {"name": "r²SCAN", "program": "dft", "known_error": "In our tests on 21 metals, its reflectance near 633 nm missed the measured one by 4 percentage points in the median, but by 19 to 28 in copper, TiN and AuAl₂, and in an earlier test by 38 in VN."}, "notes": ["The spectrum is that of independent particles, without local fields or spin–orbit coupling. The free electrons' damping isn't calculated, but taken as 0.1 eV. The transitions between bands are smeared by 0.1 eV, and their lifetimes, which would smooth peaks and dips, are left out.", "A reflectance is a flat surface's at normal incidence, and the colour is that of its mirror reflection in daylight. They and ε are means over polarisations. The film is free-standing and has that mean ε, and the sunlight is AM1.5G. The sphere is far smaller than the wavelength, and a value for a range is a mean over photon energy.", "The lowest plasmon is taken as the first energy at which ε₁ rises through zero with an ε₂ under 2, or under 5 if that zero is sharp. The strongest peak of energy loss can lie far higher. Over 8 eV ε₁ often grazes zero, so the plasmon can be many eV wide, and another zero could have counted. Its energy hasn't been tested against measurement."], "values": {"unscreened_plasma_energy_of_free_electrons_eV": 4.22, "least_unscreened_plasma_energy_over_polarisations_eV": 3.94, "polarisation_of_plasmon_and_onset": "in the direction in which the crystal conducts best", "lowest_plasmon_eV": 15.23, "interband_onset_eV": null, "reflectance_percent": {"450 nm": 56, "550 nm": 56, "633 nm": 55, "650 nm": 54}, "permittivity_at_633_nm": {"ε1": 5.4, "ε2": 25}, "interband_ε2": {"0.5 eV": 48, "0.75 eV": 42, "1 eV": 44, "1.25 eV": 32, "1.5 eV": 27, "2 eV": 25, "3 eV": 20, "5 eV": 12}, "colour_CIELAB": {"L*": 79, "a*": -1, "b*": 0, "C*": 1}, "sunlight_absorbed_by_an_opaque_piece_percent": 41, "daylight_through_a_10_nm_film_percent": 17, "width_of_hyperbolic_range_eV": 0.0, "absorption_of_a_small_sphere_in_water_um2_per_um3": {"400 to 700 nm": 11, "700 to 1350 nm": 4.6}, "mean_interband_ε2_from_800_to_2500_nm": 38}, "structure": {"cell": {"a": 15.347, "b": 3.99, "c": 5.79, "beta": 99.65}, "sites": [["Zr", "2a", 0, 0, 0], ["Zr", "4i", 0.1832, 0, 0.5947], ["Ga", "2c", 0, 0, 0.5], ["Ga", "4i", 0.2102, 0, 0.1043], ["Ga", "4i", 0.3923, 0, 0.7191], ["Ga", "4i", 0.4073, 0, 0.208]], "relaxed_in": "r²SCAN", "starting_structure": "a calculated one from the Alexandria database"}, "ground_state": {"method": "r²SCAN", "program": "dft", "energy_above_hull_meV_per_atom": 35, "magnetic_order": "none"}, "notes_on_the_results": {"notes": ["The free electrons' plasma energy is 4.22 eV (4.4 nearly perpendicular to the bc plane, 4.3 along b and 3.9 at 4° from c). The plasmon is given for light polarised in the direction in which the crystal conducts best. That polarisation's ε₁ first rises through zero at 0.78 eV, but with an ε₂ of 49 that is too damped to count as a plasmon. The lowest zero that is sharp, or has little loss, is the plasmon at 15.23 eV.", "For light polarised in the direction in which the crystal conducts best, the ε₂ of the transitions between bands is already over 1 at 0.3 eV, the lowest energy that is looked at, so no onset is given. A clear window, in which it stays under 1 just above the plasmon, is looked for only where the plasmon lies under 5 eV.", "The absorption of a small sphere of it in water has no strong, clear peak between 0.5 and 5 eV, but rises to 46 μm² per μm³ by 5 eV. The sphere's plasmon needs ε₁ near −3.5 and a small ε₂.", "From 0.65 eV to 1.47 eV, ε₁ is negative for one polarisation and positive for another, and that is the widest of several such stretches. But to count as hyperbolic it has to be larger in size than ε₂ in both, and no such range is 0.05 eV wide. Within that stretch it comes nearest at 0.73 eV, where ε is −8.0 + 48i along b and 7.1 + 45i at 17° from c."]}, "run_times": {"this_property": ["r²SCAN single point with independent-particle optics (10 atoms, 360 k-points, 180-point k-mesh for the optics, 132 bands, k·p interpolation between the k-points): 45 s on 16 vCPUs (AMD EPYC)."]}}